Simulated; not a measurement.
{"formula": "KLi3Ni4F12", "space_group": "Im-3", "property": "band gap", "method": {"name": "HSE06, without phonons or spin–orbit coupling", "program": "dft", "known_error": "In our tests on 44 magnetic insulators of 3d metals, HSE06 missed the measured gap, mostly an edge of absorption, by 0.7 eV on average, and was usually too wide."}, "notes": ["Whether the gap is direct is judged in the zone of the magnetic cell, which is twice as large as the crystal's primitive cell and folds its bands.", "Excitations within a partly filled d shell can absorb light far below this gap.", "The remaining notes are on the crystal's structure and ground state.", "r²SCAN+U can choose the wrong magnetic order, or give one to a crystal that really has none."], "values": {"band_gap_eV": 6.34, "gap_type": "direct", "least_direct_gap_eV": 6.34, "sizes_of_the_largest_moments_within_atomic_spheres_μB": {"Ni": 1.76}}, "structure": {"cell": {"a": 7.539}, "sites": [["K", "2a", 0, 0, 0], ["Li", "6b", 0, 0.5, 0.5], ["Ni", "8c", 0.25, 0.25, 0.25], ["F", "24g", 0, 0.1805, 0.3125]], "relaxed_in": "r²SCAN+U (U = 2.4 eV on Ni)", "starting_structure": "a calculated one from the Alexandria database"}, "ground_state": {"method": "r²SCAN+U", "program": "dft", "energy_above_hull_meV_per_atom": 26, "band_gap_eV": 5.18, "magnetic_order": "antiferromagnetic"}, "run_times": {"this_property": ["HSE06 single point with band energies (40 atoms, 3×3×3 k-mesh, bands at 3 k-points, spin-polarised): 71 s on 32 vCPUs (Intel Xeon)."]}}